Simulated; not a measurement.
{"formula": "EuCd2P2", "space_group": "P-3m1", "property": "relaxed structure and ground state", "method": {"name": "HSEsol", "program": "our DFT code", "in_general": "The crystal is relaxed with density functional theory in our DFT code, a plane-wave PAW code, using HSEsol, a hybrid of PBEsol with a quarter of exact exchange at short range, with spin. DFT starts from a learned potential's guess (PET-MAD or PET-OMat) where that lies near the starting structure, and from the starting structure too where the guess goes far. A few collinear magnetic orders are tried wherever a moment survives, and the relaxation keeps the starting symmetry unless such an order lowers it. All this is at 0 K, for perfectly ordered crystals, without zero-point energy, spin–orbit coupling, a Hubbard U or long-range dispersion forces. Here r²SCAN relaxes each crystal first and searches its magnetic orders. HSEsol then relaxes it again on a coarser k-mesh, and its energy is corrected to the usual mesh by the change that r²SCAN shows between the two. In HSE06, where we tested it, that leaves an error of about 2 meV per atom in an insulator, and up to 20 in a metal. Where both functionals give a crystal no moments and a gap of over 0.15 eV, and r²SCAN shows that the coarser mesh displaces its structure, that is corrected in the same way.", "caveats": ["With divalent europium a hybrid's gap can depend on the code. In HSE06, on the same structures of 18 such crystals, VASP's gap was 6 to about 75% narrower than that of our DFT code, with a median of 13%. The difference was mostly about 0.2 eV, so it matters most in narrow gaps. Our DFT code is probably nearer to HSE06's own result, since its all-electron and PAW gaps agreed within 3% in three such crystals, though no independent code has confirmed that.", "HSEsol keeps HSE06's screening length, which HSE06's authors chose partly by its agreement with 13 solids' measured band gaps, and this crystal may have been among them."]}, "notes": ["Eu's 4f electrons are in the valence. Functionals often place such levels poorly, and we haven't tested HSEsol on them."], "caution": "Some of these results are doubtful; see the notes after them.", "values": {"volume_Å3_per_atom": 22.67, "density_g_per_cm3": 6.43, "formation_energy_eV_per_atom": -0.715, "band_gap_eV": 0.92, "least_direct_gap_eV": 0.92, "magnetic_order": "ferromagnetic", "net_spin_moment_μB_per_formula_unit": 7.0, "largest_atomic_spin_moment_μB": 6.89}, "structure": {"cell": {"a": 4.296, "c": 7.092}, "sites": [["Eu", "1a", 0, 0, 0], ["Cd", "2d", "1/3", "2/3", 0.3634], ["P", "2d", "1/3", "2/3", 0.7511]], "relaxed_in": "HSEsol", "starting_structure": "a calculated one from the Materials Project", "before_relaxation": {"space_group": "P-3m1", "cell": {"a": 4.34, "c": 7.133}, "sites": [["Eu", "1a", 0, 0, 0], ["Cd", "2d", "1/3", "2/3", 0.3616], ["P", "2d", "1/3", "2/3", 0.753]]}}, "notes_on_the_results": {"notes": ["Relaxed EuCd₂P₂: space group P-3m1, 5 atoms in the primitive cell, 22.67 Å³ per atom, 6.43 g/cm³", "Neighbours: Eu has 6 P at 3.04 Å and 6 Cd at 3.58 Å [EuP₆ octahedron]. Cd has 4 P (3 at 2.61 and 1 at 2.75 Å), 3 Cd at 3.15 Å and 3 Eu at 3.58 Å [CdP₄ tetrahedron]. P has 4 Cd (3 at 2.61 and 1 at 2.75 Å) and 3 Eu at 3.04 Å.", "Formation energy: −0.715 eV per atom, from distorted bcc Eu (space group Cmme, antiferromagnetic in the lowest state that our search found in HSEsol), hcp Cd (space group P6_3/mmc) and black P (space group Cmce; measured enthalpies usually start from red P or else from white P, which lies higher).", "Magnetism: undecided, since HSEsol can't rank its best parallel and opposed orders. The results here are for the one that is ferromagnetic, with a net moment of 7.00 μB per formula unit (μ₀M = 0.720 T). The moments within atomic spheres, whose radii are about 0.4 of each atom's shortest bond and so grow with it, are Eu 6.89 μB. r²SCAN searched the magnetic orders from five collinear starts, and its best with opposed spins was then relaxed in HSEsol too. In HSEsol that lies 0.3 meV per Eu above parallel spins, which is too little to rank them. In r²SCAN itself, the best order with opposed spins lies 1.8 meV per Eu above parallel spins. The parallel state has little or no gap there.", "HSEsol began from r²SCAN's result, and ran on a coarser k-mesh. r²SCAN makes this crystal a metal, unlike HSEsol, so it can't correct the energy for that mesh, which may leave it off by a few meV per atom.", "r²SCAN had relaxed the crystal to 23.15 Å³ per atom.", "Band gap (HSEsol): 0.92 eV, direct, at Γ. Both edges belong to the majority spin. On this structure r²SCAN has no gap."]}, "run_times": {"this_calculation": ["Our DFT code, r²SCAN single point, 10 runs (spin-polarised): from 6 s (5 atoms, 144 k-points) to 32 s (5 atoms, 972 k-points) on 4 vCPUs, summing to 2.0 min.", "Our DFT code, r²SCAN single point, 5 runs (spin-polarised): from 9 s (10 atoms, 160 k-points, light settings) to 13 s (20 atoms, 128 k-points, light settings) on 16 vCPUs (AMD EPYC), summing to 55 s.", "Our DFT code, r²SCAN relaxation (5 atoms, 450 k-points, spin-polarised, 5 steps): 8 s on 16 vCPUs (AMD EPYC).", "Our DFT code, HSEsol single point, 4 runs (spin-polarised): from 45 s (5 atoms, 144 k-points) to 3.2 min (10 atoms, 72 k-points) on 16 vCPUs, summing to 6.7 min.", "Our DFT code, PBEsol+U single point, 6 runs (spin-polarised): from 4 s (10 atoms, 16 k-points) to 6 s (5 atoms, 36 k-points) on 4 vCPUs (AMD EPYC), summing to 29 s.", "Our DFT code, PBEsol+U search for the lowest filling of the orbitals, 3 runs (spin-polarised, light settings): from 5 s (5 atoms, 36 k-points) to 7 s (10 atoms, 16 k-points) on 4 vCPUs (AMD EPYC), summing to 18 s.", "Our DFT code, HSEsol relaxation, 2 runs (spin-polarised, 5 steps): 2.7 min (5 atoms, 144 k-points) and 5.0 min (10 atoms, 72 k-points) on 16 vCPUs (AMD EPYC).", "Our DFT code, r²SCAN single point with band energies, 2 runs (5 atoms, 972 k-points, spin-polarised): 9 s (bands at 255 k-points) and 23 s (bands at 824 k-points) on 16 vCPUs (AMD EPYC).", "Our DFT code, r²SCAN single point with band energies, 2 runs (5 atoms, 972 k-points, spin-polarised): 15 s (bands at 21 k-points) and 15 s (bands at 12 k-points) on 4 vCPUs (AMD EPYC).", "Our DFT code, HSEsol single point with band energies, 3 runs (5 atoms, 196 k-points, bands at 4 k-points, spin-polarised): 72 s to 1.8 min each on 16 vCPUs, summing to 4.3 min.", "Together these used 5.6 vCPU-hours."]}}